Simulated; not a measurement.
{"formula": "LiSrNpO5", "space_group": "C2/c", "property": "spin–orbit splittings at the band edges", "method": {"name": "r²SCAN with spin–orbit coupling", "program": "dft", "known_error": "In our tests on 11 semiconductors with no atom heavier than tellurium, r²SCAN's split-off energies were typically 5% under the measured ones (in Carrier and Wei, arXiv:cond-mat/0403409), while its gaps are usually too narrow, and its spin splittings have had only one test against measurement (Sakano et al., arXiv:1205.3005)."}, "notes": ["The bands, and so the gap, were made self-consistent with spin–orbit coupling, with no atom moved.", "The crystal has an inversion, which with time reversal keeps every level twofold, so no band's spins are split.", "Coordinates of k are in the reciprocal axes of the conventional cell.", "The remaining notes are on the crystal's structure and ground state.", "Where empty 5f levels set the gap, that in r²SCAN can be far narrower than a hybrid functional's, and we haven't tested it against measurement.", "With spin–orbit coupling a gap in r²SCAN is usually too narrow, so it needn't be nearer the real one than the gap without."], "values": {"r²SCAN_gap_without_the_coupling_eV": 1.26, "r²SCAN_gap_with_the_coupling_eV": 0.99, "valence_top_at": "zone-boundary point k = (0, 1, 0)", "conduction_bottom_at": "zone-boundary point k = (0, 1, 0)", "valence_spin_splitting_meV": 0, "valence_spin_splitting_coefficient_α_eV_Å": 0, "conduction_spin_splitting_meV": 0, "conduction_spin_splitting_coefficient_α_eV_Å": 0}, "structure": {"cell": {"a": 7.002, "b": 9.461, "c": 8.068, "beta": 116.14}, "sites": [["Li", "4e", 0, 0.0579, 0.25], ["Sr", "4e", 0, 0.4204, 0.25], ["Np", "4c", 0.25, 0.25, 0], ["O", "4e", 0, 0.677, 0.25], ["O", "8f", 0.0483, 0.2001, 0.0918], ["O", "8f", 0.2479, 0.4444, 0.0898]], "relaxed_in": "r²SCAN", "starting_structure": "a calculated one from the Alexandria database"}, "ground_state": {"method": "r²SCAN", "program": "dft", "energy_above_hull_meV_per_atom": 44, "magnetic_order": "none"}, "notes_on_the_results": {"notes": ["Without the coupling, the valence edge at the zone-boundary point k = (0, 1, 0) has three levels within 485 meV. With it, the second pair of levels there lies 310 meV lower than the first, and the third 804 meV lower. The closest fit to one threefold level has a split-off energy of 557 meV. That doesn't count as a value, since levels so far apart may be unrelated, and fit by chance.", "Without the coupling, the conduction edge isn't a threefold level that lies clear of the other bands, so it gets no split-off energy."]}, "run_times": {"this_property": ["r²SCAN+SOC single point with band energies (16 atoms, 45 k-points, with a search for the band edges over many further k-points): 2.6 min on 16 vCPUs (AMD EPYC)."]}}